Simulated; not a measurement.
{"formula": "VTeSe4", "space_group": "C2/m", "property": "one free layer's structure and bands, and the energy to peel it off the crystal", "method": {"name": "r²SCAN+rVV10", "program": "dft", "known_error": "Layers with moments or a Hubbard U are all but untested against measurement, and in our tests of r²SCAN+rVV10 on others its exfoliation energies lay within the wide scatter of measurements for three crystals and 35% under the one measurement for a fourth, and of gapless layers only graphene has been compared, whose work function it put 0.3 eV too low."}, "notes": ["The layer's values leave out spin–orbit coupling.", "The free layer keeps the order of spins that it has within the crystal, and no other was tried.", "r²SCAN can give a metal moments that the real one lacks, so the layer's may be false, and so may the bands that it has with them.", "The shortest contact between the crystal's layers is Se–Se.", "The layer was relaxed with about 14 Å of vacuum between its images, keeping its symmetry, and wasn't tested for distortions or unstable vibrations. Its cell is converged to about 0.3% by its stress, with any steps made between relaxations in fixed cells.", "The space group and the ground state are the bulk crystal's, as are the sizes of the errors in the later notes, though their warnings about the method hold for the layer too.", "The remaining notes are on the crystal's structure and ground state.", "Without a U, r²SCAN+rVV10 can turn an insulating sulfide or selenide with moments into a metal, as r²SCAN did GaV₄S₈ in our tests, though most such metals had no gap in HSE06 either.", "r²SCAN+rVV10 can give a metal moments that are too large, or that the real one lacks, and can choose the wrong order."], "caution": "Some of these results are doubtful; see the notes after them.", "structure": {"free_layer": {"layer_group_in_its_standard_setting": "p2/m11", "cell": {"a": 3.66, "b": 6.638, "gamma": 90.0}, "columns": ["element", "x", "y", "height_Å", "moment_within_its_sphere_μB"], "atoms": [["V", 0.0, 0.0, 0.0, 1.5], ["Te", 0.5, 0.5, 0.0, 0.02], ["Se", 0.0, 0.3039, -1.557, -0.08], ["Se", 0.5, 0.8473, -1.449, -0.15], ["Se", 0.5, 0.1527, 1.449, -0.15], ["Se", 0.0, 0.6961, 1.557, -0.08]], "relaxed_in": "r²SCAN+rVV10"}, "bulk_crystal": {"cell": {"a": 12.303, "b": 3.661, "c": 6.659, "beta": 99.14}, "sites": [["V", "2a", 0, 0, 0], ["Te", "2d", 0, 0.5, 0.5], ["Se", "4i", 0.1282, 0, 0.3407], ["Se", "4i", 0.3807, 0, 0.1174]], "relaxed_in": "r²SCAN+rVV10", "starting_structure": "a calculated one from the Open Quantum Materials Database"}}, "values": {"exfoliation_energy_meV_per_Å2": 18.8, "exfoliation_energy_meV_per_atom": 76, "exfoliation_energy_from_a_better_stacking_meV_per_Å2": 19.9, "layer_band_gap_eV": 0.0, "layer_states_at_fermi_level_per_eV_per_atom": 0.17, "layer_band_overlap_eV": 0.33, "layer_work_function_eV": 5.54, "layer_magnetic_order": "ferromagnetic", "layer_net_moment_μB_per_formula_unit": 1.09, "layer_thickness_between_outermost_nuclei_Å": 3.11, "layer_strain_when_freed_percent": {"least": -0.3, "greatest": 0.0}, "layer_spacing_in_the_crystal_Å": 6.07, "shortest_contact_between_layers_Å": 3.65}, "ground_state": {"method": "r²SCAN+rVV10", "program": "dft", "energy_above_hull_meV_per_atom": 28, "magnetic_order": "ferromagnetic", "kind_of_order_is_decided_in_this_method": false}, "notes_on_the_results": {"notes": ["By an estimate from runs of rigid layers, the crystal would gain 1.2 meV/Å² by sliding its layers to another stacking.", "The layer's bands overlap only slightly, and the method makes gaps too narrow, so the real layer may have one.", "The remaining notes are on the crystal's structure and ground state.", "The crystal's relaxation began in space group P-1 with 6 atoms in the primitive cell, and ended within 0.03 Å of the higher symmetry of space group C2/m.", "The magnetic order is undecided, since the lowest states are too close to rank with confidence."]}, "run_times": {"this_property": ["r²SCAN+rVV10 single point, 11 runs (6 atoms, spin-polarised): from 7 s (135 k-points, cell with vacuum) to 2.0 min (1,485 k-points) on 16 vCPUs, summing to 8.3 min.", "r²SCAN+rVV10 relaxation in a fixed cell, 4 runs (6 atoms, 135 k-points, spin-polarised, cell with vacuum): from 12 s (4 steps) to 17 s (5 steps) on 16 vCPUs (AMD EPYC), summing to 55 s.", "r²SCAN+rVV10 single point with band energies, 4 runs (6 atoms, 135 k-points, spin-polarised, cell with vacuum): from 9 s (bands at 16 k-points) to 22 s (bands at 42 k-points) on 16 vCPUs, summing to 62 s.", "Together these used 2.7 vCPU-hours."]}}